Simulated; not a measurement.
{"series": "decomposition of an adsorbed fragment, as the reaction changes (crystal: Si; face: (001)-2×1; cover of the other sites: none; site: the two atoms of one dimer; other atom's group: H; top layers: with its top layer of Ge)", "what_changes": "the reaction", "about": "These values are gathered from the members' own records, and the series may have further members that aren't given here. A pair of members is compared in the methods that have both. The methods disagree on it if two put it in opposite orders, each by more than any stated margin, and it's otherwise too close to tell if one is within that margin. Signs are counted likewise. A percentage is null where the mean size is within the margin. Agreement between methods doesn't show that they're right.", "quantities": [{"quantity": "the barrier from the lowest earlier minimum on the surface to the saddle, in eV"}, {"quantity": "the largest rise on the whole way from the reactants to the products, any desorption included, in eV"}, {"quantity": "the reaction energy, in eV", "methods_and_checks": ["Plane-wave PAW DFT on slabs in the DFT code, with no zero-point terms. A learned potential proposed the structures, r²SCAN+rVV10 converged them, and any other method is a single point on those. This sort of step missed our check against measurements. Against a barrier that we estimated from the measured lifetime of SiH₃ on Si(001) and an assumed prefactor, with zero-point terms added and the lowest of our mechanisms, r²SCAN+rVV10 was 0.34 eV too low (36% of its size). On the same structures the error was 0.34 eV (37%) in HSE06-D3(BJ), 0.53 eV (56%) in rev-vdW-DF2, 0.40 eV (43%) in RPBE. RPBE has no dispersion term, so can put a state that dispersion binds, as it does a large adsorbed molecule, far too high. The methods' agreement is therefore also counted without it."], "members": [{"member": "AsH₂* → AsH* + H*, at the two atoms of one dimer (Ge–AsH₂ and Ge–H)", "note": "Its own record lists a doubt. In one of its states a bare dimer is flat, and the methods disagree on what that costs.", "r²SCAN+rVV10": -0.38, "HSE06-D3(BJ)": -0.31, "rev-vdW-DF2": -0.26, "RPBE": -0.18}, {"member": "BH₂* → BH* + H*, at the two atoms of one dimer (Ge–BH₂ and Ge–H)", "note": "Its own record lists a doubt.", "r²SCAN+rVV10": -0.38, "HSE06-D3(BJ)": -0.23, "rev-vdW-DF2": -0.15, "RPBE": -0.09}, {"member": "GeH₃* → GeH₂* + H*, at the two atoms of one dimer (Ge–GeH₃ and Ge–H)", "note": "Its own record lists a doubt.", "r²SCAN+rVV10": -0.5, "HSE06-D3(BJ)": -0.46, "rev-vdW-DF2": -0.33, "RPBE": -0.23}, {"member": "Ge₂H₅* → GeH₂* + GeH₃*, at the two atoms of one dimer (Ge–Ge₂H₅ and Ge–H)", "note": "Its own record lists a doubt.", "r²SCAN+rVV10": -0.4, "HSE06-D3(BJ)": -0.39, "rev-vdW-DF2": -0.3, "RPBE": -0.35}, {"member": "PHC(CH₃)₃* → PC(CH₃)₃* + H*, at the two atoms of one dimer (Ge–PHC(CH₃)₃ and Ge–H)", "r²SCAN+rVV10": -0.06, "HSE06-D3(BJ)": 0.01, "rev-vdW-DF2": 0.05, "RPBE": -0.09}, {"member": "PH₂* → PH* + H*, at the two atoms of one dimer (Ge–PH₂ and Ge–H)", "note": "Its own record lists a doubt.", "r²SCAN+rVV10": -0.05, "HSE06-D3(BJ)": 0.03, "rev-vdW-DF2": 0.07, "RPBE": 0.14}, {"member": "SiHCl₂* → SiCl₂* + H*, at the two atoms of one dimer (Ge–SiHCl₂ and Ge–H)", "note": "Its own record lists a doubt. In one of its states a bare dimer is flat, and the methods disagree on what that costs.", "r²SCAN+rVV10": -0.3, "HSE06-D3(BJ)": -0.24, "rev-vdW-DF2": -0.13, "RPBE": -0.15}, {"member": "SiHCl₂* → SiHCl* + Cl*, at the two atoms of one dimer (Ge–SiHCl₂ and Ge–H)", "r²SCAN+rVV10": -0.03, "HSE06-D3(BJ)": -0.01, "rev-vdW-DF2": 0.09, "RPBE": -0.01}, {"member": "SiH₂CH₃* → SiH(CH₃)* + H*, at the two atoms of one dimer (Ge–SiH₂CH₃ and Ge–H)", "note": "Its own record lists a doubt.", "r²SCAN+rVV10": -0.31, "HSE06-D3(BJ)": -0.26, "rev-vdW-DF2": -0.12, "RPBE": -0.13}, {"member": "SiH₂CH₃* → SiH₂* + CH₃*, at the two atoms of one dimer (Ge–SiH₂CH₃ and Ge–H)", "note": "Its own record lists a doubt.", "r²SCAN+rVV10": -0.12, "HSE06-D3(BJ)": -0.1, "rev-vdW-DF2": 0.04, "RPBE": 0.07}, {"member": "SiH₃* → SiH₂* + H*, at the two atoms of one dimer (Ge–SiH₃ and Ge–H)", "note": "Its own record lists a doubt.", "r²SCAN+rVV10": -0.33, "HSE06-D3(BJ)": -0.3, "rev-vdW-DF2": -0.13, "RPBE": -0.03}, {"member": "Si₂H₅* → SiH(SiH₃)* + H*, at the two atoms of one dimer (Ge–Si₂H₅ and Ge–H)", "note": "Its own record lists a doubt.", "r²SCAN+rVV10": -0.21, "HSE06-D3(BJ)": -0.14, "rev-vdW-DF2": -0.05, "RPBE": -0.1}, {"member": "Si₂H₅* → SiH₂* + SiH₃*, at the two atoms of one dimer (Ge–Si₂H₅ and Ge–H)", "note": "Its own record lists a doubt.", "r²SCAN+rVV10": -0.46, "HSE06-D3(BJ)": -0.4, "rev-vdW-DF2": -0.3, "RPBE": -0.35}], "agreement": {"margin": 0.03, "all methods but RPBE": {"on_each_member's_sign": {"agree": 9, "disagree": 3, "too_close_to_tell": 1}, "on_each_pair's_order": {"agree": 60, "disagree": 1, "too_close_to_tell": 17}}, "all methods": {"on_each_member's_sign": {"agree": 8, "disagree": 3, "too_close_to_tell": 2}, "on_each_pair's_order": {"agree": 51, "disagree": 11, "too_close_to_tell": 16}}, "HSE06-D3(BJ) against r²SCAN+rVV10": {"on_each_member's_sign": {"agree": 10, "disagree": 0, "too_close_to_tell": 3}, "on_each_pair's_order": {"agree": 64, "disagree": 1, "too_close_to_tell": 13}, "mean_difference": 0.0562, "mean_absolute_difference_as_percent_of_the_mean_size": 20.7, "mean_absolute_difference_in_changes_between_members_as_percent_of_their_mean_size": 20.7}, "rev-vdW-DF2 against r²SCAN+rVV10": {"on_each_member's_sign": {"agree": 9, "disagree": 3, "too_close_to_tell": 1}, "on_each_pair's_order": {"agree": 61, "disagree": 0, "too_close_to_tell": 17}, "mean_difference": 0.155, "mean_absolute_difference_as_percent_of_the_mean_size": 56.9, "mean_absolute_difference_in_changes_between_members_as_percent_of_their_mean_size": 23.8}, "RPBE against r²SCAN+rVV10": {"on_each_member's_sign": {"agree": 9, "disagree": 2, "too_close_to_tell": 2}, "on_each_pair's_order": {"agree": 54, "disagree": 8, "too_close_to_tell": 16}, "mean_difference": 0.156, "mean_absolute_difference_as_percent_of_the_mean_size": 59.2, "mean_absolute_difference_in_changes_between_members_as_percent_of_their_mean_size": 63.4}}}]}